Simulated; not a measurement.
{"formula": "Sc2TeSe2", "space_group": "Immm", "property": "doping limits", "method": {"name": "r²SCAN+rVV10 supercells of the charged native defects, at one k-point, corrected for their size, and set against HSE06's band edges", "program": "VASP 6.6.1, with our DFT code for the band edges and the permittivity, and pydefect 0.10.1 for the correction", "known_error": "Where two crystals' limits differed by 0.75 eV or more, the one with the lower value had reached the higher measured carrier density in 26 of 26 p-type pairs, mostly against three oxides, and 36 of 47 n-type ones, and in wide gaps the limits can be too hopeful by 0.7 eV or more."}, "notes": ["The limits are from vacancies of Sc, Te and Se; interstitial Sc, Te and Se; the antisites Se on Sc, Te on Sc, Sc on Se and Sc on Te. Net charges are in brackets, with any spin. With its electrons paired, each is taken at its usual charges, or, if it has none, at growing charges of both signs, up to one that is too great for it, and beyond 4 only as far as its ions' full charges lead. Unpaired electrons are tried where one of those states has a level for them. A listed state needn't be the defect's stable one anywhere in the gap, and at a high charge may include carriers that the host traps beside it. The supercell has 50 atoms, and its images lie 11.4 Å apart. There, at one mean-value k-point, away from Γ, VASP relaxed 70 defect structures with PBEsol, and then, with r²SCAN+rVV10, each defect's best at each charge that it held. A relaxation stops, often at its first step in the second functional, once it is predicted to gain under 4 meV more in the first or 8 meV in the second, and that gain is counted. One that runs out of steps may have up to 50 meV left. The size correction (after Kumagai and Oba) uses a static permittivity of 17 to 25 by axis.", "A limit is the Fermi level at which the first of these native defects costs nothing, and says nothing of whether a dopant dissolves or is shallow.", "The remaining notes are on the crystal's structure and ground state.", "Without spin–orbit coupling, a narrow gap in r²SCAN+rVV10 of a compound of Sb, Te, Hg or Tl can be too wide as well as too narrow.", "With spin–orbit coupling a gap in r²SCAN+rVV10 is usually too narrow, so it needn't be nearer the real one than the gap without."], "structure": {"cell": {"a": 3.96, "b": 5.354, "c": 12.522}, "sites": [["Sc", "4i", 0, 0, 0.1687], ["Te", "2b", 0, 0.5, 0.5], ["Se", "4j", 0.5, 0, 0.3142]], "relaxed_in": "r²SCAN+rVV10", "starting_structure": "a calculated one, made by putting other elements into a structure from the Materials Project or the Crystallography Open Database and relaxing it with the learned potential PET-OMat"}, "values": {"host_band_gap_eV": 1.34, "p_type_limit_above_valence_band_eV": 0.24, "n_type_limit_below_conduction_band_eV": -0.38, "growth_for_these_limits": "the best for each doping"}, "ground_state": {"method": "r²SCAN+rVV10", "program": "our DFT code", "energy_above_hull_meV_per_atom": 33, "magnetic_order": "none"}, "notes_on_the_results": {"notes": ["Aligned by the mean electrostatic potential, HSE06's valence-band top lies 0.16 eV below r²SCAN+rVV10's, and its conduction-band bottom 0.26 eV above r²SCAN+rVV10's, whose gap is 0.91 eV with the supercell's settings. These values leave out spin–orbit coupling, which narrows the ground state's gap by 0.15 eV. The chemical potentials are bounded by the crystal's competing phases, calculated in our DFT code with r²SCAN+rVV10 at 0 K. Any lower form of its own formula is ignored. These energies put the crystal 33 meV per atom above its competing phases of other formulas, so it is taken as level with them, which narrows the chemical potentials' range or fixes them.", "p-type limit: 0.24 eV, counted from the valence-band top into the gap. With the Fermi level there, interstitial Sc (3+) costs nothing. By HSE06's edges that is too near the edge to tell whether p-type doping is hindered. This is with chemical potentials, counted from the elements at 0 K, of −3.60 eV for Sc, 0.00 eV for Te and −0.89 eV for Se, in equilibrium with elemental Te, solid Sc₂Se₃ from the Materials Project and solid Sc₂Te₃ from the Materials Project.", "In that growth, with the Fermi level at the valence-band top, the formation energies, in the order in which the donors would pin it, are −0.71 eV for interstitial Sc (3+), 0.37 eV for interstitial Sc (2+, spin 1/2), 1.29 eV for Sc on Te (5+), 2.00 eV for Sc on Se (5+), 2.30 eV for Sc on Se (4+, spin 1/2), 2.42 eV for Sc on Te (4+, spin 1/2), 1.29 eV for the Te vacancy (2+), 1.34 eV for the Se vacancy (2+), 2.71 eV for Sc on Se (3+), 3.41 eV for Sc on Te (3+), 1.53 eV for Te on Sc (+), 3.38 eV for Sc on Se (2+, spin 1/2), 4.50 eV for Sc on Te (2+, spin 3/2), 3.13 eV for Se on Sc (+), 5.09 eV for Sc on Se (+) and 5.37 eV for Sc on Te (+). Interstitial Sc (3+) has 4 Se at 2.83 Å and 2 Te at 2.91 Å.", "n-type limit: −0.38 eV, counted from the conduction-band bottom into the gap, and so inside the band. Only with the Fermi level there would the Sc vacancy (3−) cost nothing. This is with chemical potentials, counted from the elements at 0 K, of −2.06 eV for Sc, −1.03 eV for Te and −1.92 eV for Se, in equilibrium with solid Sc₂Se₃ from the Materials Project, solid Sc₂Te₃ from the Materials Project and solid Sc₃Se₄ (structure by analogy). The limit depends on how stable solid Sc₃Se₄ really is, for which only a predicted structure was used.", "In that growth, with the Fermi level at the conduction-band bottom, the formation energies, in the order in which the acceptors would pin it, are 1.13 eV for the Sc vacancy (3−), 1.79 eV for interstitial Te (2−), 2.79 eV for Te on Sc (3−), 2.02 eV for interstitial Se (2−), 3.07 eV for Se on Sc (3−), 2.38 eV for the Sc vacancy (2−, spin 1/2), 1.81 eV for interstitial Te (−, spin 1/2), 3.63 eV for Te on Sc (2−, spin 1/2), 4.00 eV for Se on Sc (2−, spin 1/2), 2.11 eV for interstitial Se (−, spin 1/2), 5.00 eV for Te on Sc (−) and 5.43 eV for Se on Sc (−). Around the Sc vacancy (3−), its 4 nearest Se (at first 2.69 Å away) move about 0.05 Å outwards, and its 2 nearest Te (at first 2.90 Å away) move by under 0.05 Å on average.", "Se on Sc (3+), Se on Sc (2+), Te on Sc (3+) and Te on Sc (2+) are left out, since each doesn't hold that charge here, and takes electrons from the valence band or from distant atoms. The Se vacancy (2−), the Se vacancy (−), the Te vacancy (2−), the Te vacancy (−), Se on Sc (5−), Se on Sc (4−), Te on Sc (5−), Te on Sc (4−), Sc on Se (−) and Sc on Te (−) are left out, since each doesn't hold that charge here, and gives electrons to the conduction band or to distant atoms. Whether a defect holds a charge was tested only in PBEsol or r²SCAN, so a state that is left out might be held with the Fermi level between r²SCAN's band edge and HSE06's. The n-type limit lies beyond r²SCAN's own band edge, so such a state could pin the Fermi level sooner. A hole or an electron in a wide orbital that is made of a band's own states is taken to move with that band's edge from r²SCAN to HSE06. The formation energies above include that change, which is 0.26 eV for interstitial Sc (2+, spin 1/2), 0.53 eV for Sc on Se (+), 0.53 eV for Sc on Te (+), 0.53 eV for Sc on Te (3+), 0.53 eV for Sc on Te (2+, spin 3/2) and 0.16 eV for the Sc vacancy (2−, spin 1/2)."]}, "run_times": {"this_property": ["Our DFT code, r²SCAN single point, 2 runs (5 atoms): 7 s (72 k-points) and 12 s (320 k-points) on 4 vCPUs (AMD EPYC).", "Our DFT code, r²SCAN single point with band energies, 2 runs (5 atoms, 72 k-points): 8 s (bands at 28 k-points) and 10 s (bands at 78 k-points) on 4 vCPUs (AMD EPYC).", "Our DFT code, HSE06 single point with band energies (5 atoms, 135 k-points, bands at 6 k-points): 76 s on 16 vCPUs (AMD EPYC).", "Our DFT code, r²SCAN single point with band energies (5 atoms, 144 k-points, bands at 4 k-points): 7 s on 4 vCPUs (AMD EPYC).", "Our DFT code, r²SCAN DFPT Γ-point phonons, permittivity and Born charges with their ground state (5 atoms, 135 k-points, further k-points of its own for the field's response): 27 s on 16 vCPUs (AMD EPYC).", "pydefect, finite-size charge corrections, 102 runs: 2 to 3 s each on 4 vCPUs, summing to 3.6 min.", "Its runs, timed or not, include those on the perfect crystal, and any on an element, but not those behind its hull of competing phases."]}}